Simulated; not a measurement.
{"formula": "Ru3Al2Si3", "space_group": "P-1", "property": "relaxed structure and formation energy", "method": {"name": "r²SCAN", "program": "dft", "known_error": "On alloys and other crystals with few anions or none in our tests, it missed measured formation enthalpies by 0.05 eV per atom and volumes by 1.5% on average. Its competing phases and elements may have used one too. Put on one zero, their energies agreed within 0.13 meV per atom in nine of ten, but about one magnetic run in fifty ended in another state."}, "notes": ["A learned potential took the relaxation's first steps, and DFT finished it. No distortion of lower symmetry was looked for, except any that an order of spins or orbitals brings, so the crystal may be unstable against one.", "The hull is built from a list of measured and predicted phases of these elements, in the same method. Most of those were relaxed by a learned potential and then loosely by DFT, which in a few left the potential's cell as it was.", "In our tests the cohesive energies of 22 transition metals missed by 0.4 eV per atom on average, and a compound carries its elements' errors in proportion.", "A label such as Ru1 counts that element's sites, in the structure's order.", "The formation energy is relative to hcp Ru, fcc Al and diamond Si.", "Our list of phases has no other structure of this formula, so none was compared.", "In an intermetallic compound, boride, carbide or silicide of a transition metal, the gap in r²SCAN can be too wide as well as too narrow."], "caution": "Some of these results are doubtful; see the notes after them.", "structure": {"cell": {"a": 4.756, "b": 6.635, "c": 7.817, "alpha": 102.7, "beta": 106.35, "gamma": 100.59}, "sites": [["Ru", "2i", 0.0399, 0.2886, 0.4217], ["Ru", "2i", 0.1372, 0.32, 0.0571], ["Ru", "2i", 0.3683, 0.0269, 0.2343], ["Al", "2i", 0.048, 0.643, 0.2681], ["Al", "2i", 0.4219, 0.6749, 0.0592], ["Si", "2i", 0.1891, 0.9771, 0.8884], ["Si", "2i", 0.2657, 0.0253, 0.5227], ["Si", "2i", 0.4589, 0.5848, 0.6484]], "relaxed_in": "r²SCAN", "before_relaxation": {"source": "a guess, made by putting other elements into another crystal's structure, and relaxing or resizing it with learned potentials", "space_group": "P-1", "cell": {"a": 4.767, "b": 6.627, "c": 7.815, "alpha": 102.61, "beta": 106.16, "gamma": 100.99}, "sites": [["Ru", "2i", 0.0381, 0.2885, 0.4198], ["Ru", "2i", 0.1363, 0.3217, 0.0572], ["Ru", "2i", 0.3701, 0.0271, 0.2351], ["Al", "2i", 0.0542, 0.6483, 0.268], ["Al", "2i", 0.4161, 0.6754, 0.048], ["Si", "2i", 0.1858, 0.9799, 0.8865], ["Si", "2i", 0.2677, 0.0281, 0.5231], ["Si", "2i", 0.4571, 0.5831, 0.6506]]}}, "values": {"formation_energy_eV_per_atom": -0.704, "energy_above_hull_meV_per_atom": 0, "cohesive_energy_eV_per_atom": 5.71, "band_gap_eV": 0.19, "gap_is_direct": true, "least_direct_gap_eV": 0.19, "density_g_per_cm3": 6.58, "volume_Å3_per_atom": 13.92, "magnetic_order": "none", "dimensions_of_bonding": 3, "is_polar": false, "nearest_neighbours_Å": {"Ru–Si": 2.33, "Ru–Al": 2.49}, "neighbours": {"Ru1": "6 Si at 2.38 to 2.63 Å, 2 Al at 2.53 and 2.87 Å and 4 Ru at 2.94 to 3.09 Å", "Ru2": "3 Si (1 at 2.41, 1 at 2.46 and 1 at 2.47 Å), 5 Al at 2.49 to 2.58 Å and 4 Ru at 2.83 to 3.10 Å", "Ru3": "6 Si at 2.33 to 2.55 Å, 2 Al at 2.53 and 2.82 Å and 4 Ru at 2.83 to 3.09 Å", "Al1": "5 Ru at 2.53 to 2.87 Å, 7 Si at 2.67 to 3.31 Å and 3 Al (1 at 2.74, 1 at 2.94 and 1 at 3.04 Å)", "Al2": "4 Ru at 2.49 to 2.57 Å, 5 Si (1 at 2.55 and 4 at 2.86 to 3.20 Å) and 4 Al at 2.62 to 3.04 Å", "Si1": "6 Ru at 2.46 to 2.55 Å, 2 Al at 2.55 and 2.86 Å and 2 Si at 2.85 and 2.90 Å", "Si2": "4 Ru at 2.33 to 2.51 Å, 2 Si at 2.40 and 2.42 Å and 4 Al (1 at 2.67 and 3 at 3.19 to 3.31 Å) [1 more Si at 3.06 Å]", "Si3": "5 Ru at 2.41 to 2.63 Å, 1 Si at 2.52 Å and 5 Al at 2.92 to 3.21 Å"}, "lowest_mixture_of_other_formulas": [{"formula": "Ru2Si3", "space_group": "Pbcn", "share_of_atoms": 0.625, "formation_energy_eV_per_atom": -0.623, "structure_is_from": "the Materials Project"}, {"formula": "RuAl2", "space_group": "Fddd", "share_of_atoms": 0.375, "formation_energy_eV_per_atom": -0.769, "structure_is_from": "the Materials Project"}], "energy_above_that_mixture_meV_per_atom": -27}, "notes_on_the_results": {"notes": ["With a gap as narrow as this crystal's, r²SCAN can put the wrong valley lowest, as it does in Ge.", "The relaxed crystal is itself among the listed phases, one built by analogy with a form of Fe₃Al₂Si₃.", "No moments survive from a start with parallel spins.", "The band gap is direct, at the zone-boundary point k = (0, 0.5, 0). Here k is in the reciprocal axes of the conventional cell."]}, "run_times": {"relaxation_and_ground_state": ["The learned potential PET-MAD, first guess at the structure, which DFT may not use (16 atoms): 18 s on 4 vCPUs (Intel Xeon).", "r²SCAN single point, 3 runs (16 atoms): from 7 s (60 k-points, spin-polarised, light settings) to 8 s (192 k-points) on 16 vCPUs (AMD EPYC), summing to 23 s.", "r²SCAN single point (16 atoms, 60 k-points, light settings): 10 s on 4 vCPUs (AMD EPYC).", "r²SCAN relaxation (16 atoms, 96 k-points, 8 steps): 17 s on 16 vCPUs (AMD EPYC).", "r²SCAN single point with band energies, 2 runs (16 atoms, 120 k-points): 10 s (bands at 37 k-points) and 21 s (bands at 346 k-points) on 16 vCPUs (AMD EPYC).", "Together these used 21 vCPU-minutes."]}}